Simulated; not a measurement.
{"formula": "Sn3GeO8", "space_group": "Immm", "property": "large polarons", "method": {"name": "r²SCAN, by Fröhlich's model and Feynman's solution of it, from the band masses, the Born charges and the vibrations at Γ", "program": "dft", "known_error": "In our tests on six simple semiconductors and halides, the electrons' coupling lay within 20% of the value that follows from measurements in five (listed by Devreese, arXiv:cond-mat/0004497) and was half of it in CuCl (whose measured phonon we took from memory), and holes, edges of d or f bands and compounds of Pb, Bi or Po weren't tested."}, "notes": ["Spin–orbit coupling is left out. Where the edge is made of the p, d or f levels of Sn, it can change a mass severalfold, and the other values change with the mass.", "Masses are in electron masses, at the polar phonons' energy from each band edge, and α is the Fröhlich coupling. The model leaves out short-range forces, which can trap a carrier whatever its α.", "The remaining notes are on the crystal's structure and ground state.", "The gap of an oxide of Zn, Cd, In or tetravalent Sn in r²SCAN is often half the real one."], "caution": "Some of these results are doubtful; see the notes after them.", "structure": {"cell": {"a": 6.239, "b": 6.609, "c": 6.627}, "sites": [["Sn", "2a", 0, 0, 0], ["Sn", "4f", 0.2494, 0.5, 0], ["Ge", "2b", 0, 0.5, 0.5], ["O", "4g", 0, 0.3028, 0], ["O", "4h", 0, 0.2028, 0.5], ["O", "8m", 0.2675, 0, 0.1874]], "relaxed_in": "r²SCAN", "starting_structure": "an ordered model of a disordered alloy, made by putting other elements into a structure from the Materials Project or the Crystallography Open Database and relaxing it with the learned potential PET-OMat"}, "values": {"electron_frohlich_coupling": 1.05, "electron_polaron_binding_meV": 78, "electron_polaron_mass_m_e": 0.27, "hole_frohlich_coupling": 2.7, "hole_polaron_binding_meV": 206, "hole_polaron_mass_m_e": 2.6, "mean_longitudinal_polar_phonon_meV": 73}, "ground_state": {"method": "r²SCAN", "program": "dft", "energy_above_hull_meV_per_atom": 35, "magnetic_order": "none"}, "notes_on_the_results": {"notes": ["ε∞ is 4.15 and ε₀ is 12.5, and 1/ε∞ − 1/ε₀, as a mean over directions, is 0.160. The longitudinal polar modes that screen most lie between 43 and 96 meV.", "Electrons, at Γ: the conductivity mass is 0.22, and α uses ⟨√m⟩² = 0.22. Summed over the polar modes, α is 1.05, and with a mean phonon of 73 meV the length √(ħ/2mω) is 15.2 Å. The polaron is bound by 78.3 meV, and its mass is 0.27.", "Holes, at Γ: the conductivity mass is 1.5, and α uses ⟨√m⟩² = 1.5. Summed over the polar modes, α is 2.70, and with a mean phonon of 74 meV the length √(ħ/2mω) is 5.9 Å. That is only a few atomic spacings, so the model's values are rough, and the carrier may well trap itself and hop. The polaron is bound by 206 meV, and its mass is 2.6."]}, "run_times": {"this_property": ["r²SCAN DFPT Γ-point phonons, permittivity and Born charges with their ground state (12 atoms, 108 k-points, 108-point k-mesh for the density and further k-points of its own for the field's response): 29 s on 16 vCPUs (AMD EPYC).", "r²SCAN single point with band energies (12 atoms, 4×4×4 k-mesh, bands at 56 k-points): 8 s on 4 vCPUs (AMD EPYC).", "Together these used 8.3 vCPU-minutes."]}}